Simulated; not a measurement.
{"formula": "K2B12F12", "space_group": "C2/c", "property": "surface energy and band edges", "of": {"face": "(0 1 1)", "termination": "F (out of B2F), with half a plane of F at 0.19 Å, F (out of 3 F) at 0.38 Å, B at 1.16 Å, B at 1.26 Å, BF at 1.37 Å, F at 1.63 Å, 2 F (out of 3 F) at 1.75 Å, half a plane of F at 1.96 Å, 2 B (out of B2F) at 2.20 Å and BF at 2.45 Å beneath it as cut"}, "method": {"name": "r²SCAN on a slab, with HSE06 for the band edges that are marked so", "program": "dft", "known_error": "In our tests on ten faces, ionisation energies were on average 0.4 eV off in HSE06 and 0.8 in r²SCAN, and up to 1.1 and 1.7 too low (MgO), and seven faces' affinities 0.3 and 0.4 eV off on average, and up to 0.9 and 1.2; the surface energy is untested."}, "notes": ["The band edges are the crystal's own, and leave out the face's states in the gap.", "The cut isn't flat, but goes round some atoms.", "The cut breaks 10.7 K–F (2.64 to 3.32 Å) bonds per nm², for the two new faces together.", "The slab is bare and stoichiometric. A learned potential (PET-OMat) chose its cut and starting positions, from which r²SCAN relaxed it, with its middle held. A reconstruction may have been missed.", "The remaining notes are on the crystal's structure and ground state.", "The gap in r²SCAN is typically 20 to 30% too narrow, by our tests."], "caution": "Some of these results are doubtful; see the notes after them.", "structure": {"cell": {"a": 8.239, "b": 14.244, "c": 11.358, "beta": 93.24}, "sites": [["K", "4a", 0, 0, 0], ["K", "4e", 0, 0.3319, 0.25], ["B", "8f", 0.0329, 0.3298, 0.901], ["B", "8f", 0.0707, 0.2285, 0.8131], ["B", "8f", 0.0709, 0.4307, 0.8124], ["B", "8f", 0.1326, 0.2669, 0.672], ["B", "8f", 0.1332, 0.3921, 0.6713], ["B", "8f", 0.1969, 0.3298, 0.8031], ["F", "8f", 0.0615, 0.3312, 0.0213], ["F", "8f", 0.1217, 0.1429, 0.8595], ["F", "8f", 0.135, 0.487, 0.3604], ["F", "8f", 0.1411, 0.1654, 0.1565], ["F", "8f", 0.2393, 0.2119, 0.6127], ["F", "8f", 0.2454, 0.4436, 0.6128]], "relaxed_in": "r²SCAN", "starting_structure": "a calculated one from the Materials Project", "slab": {"atoms": 260, "thickness_A": 22.2, "surface_cell": {"a": 8.24, "b": 18.22, "gamma": 88.0}}}, "values": {"surface_energy_J_per_m2": 0.15, "ionisation_energy_eV": 7.49, "electron_affinity_eV": 4.45, "ionisation_energy_hse06_eV": 8.18, "electron_affinity_hse06_eV": 4.21, "gap_at_face_eV": 2.38, "filled_surface_states_above_valence_top_eV": 0.67, "tensile_surface_stress_averaged_over_directions_N_per_m": 0.1, "outer_atoms_move_out_from_slab_middle_A": {"F": 0.02}}, "ground_state": {"method": "r²SCAN", "program": "dft", "energy_above_hull_meV_per_atom": 105, "magnetic_order": "none"}, "notes_on_the_results": {"notes": ["The face is weakly bound and r²SCAN lacks long-range dispersion forces, so its surface energy may be too low."]}, "run_times": {"this_property": ["The learned potential PET-OMat, first guess at the structure, which DFT may not use (52 atoms): 12 s on 4 vCPUs (AMD EPYC).", "The learned potential PET-OMat, screening and relaxations of candidate slabs, 5 runs: from 4.3 min (at most 128 atoms, 1 face) to 8.2 min (at most 128 atoms, 6 faces) on 16 vCPUs (AMD EPYC), summing to 31 min.", "r²SCAN relaxation in a fixed cell, 6 runs (cell with vacuum): from 35 s (104 atoms, 4 k-points, 4 steps) to 6.2 min (260 atoms, 2 k-points, 17 steps) on 16 vCPUs (Intel Xeon), summing to 17 min.", "r²SCAN single point, 17 runs: from 15 s (52 atoms, 3×3×3 k-mesh) to 11 min (104 atoms, 49 k-points, cell with vacuum) on 16 vCPUs, summing to 28 min.", "r²SCAN single point with band energies, 5 runs: from 10 s (52 atoms, 12 k-points, bands at 1 k-point) to 13 min (260 atoms, 6 k-points, bands at 11 k-points, cell with vacuum) on 16 vCPUs (Intel Xeon), summing to 22 min.", "HSE06 single point with band energies (52 atoms, 12 k-points, bands at 3 k-points): 39 s on 32 vCPUs (Intel Xeon).", "HSE06 single point, 3 runs (cell with vacuum): from 3.9 min (104 atoms, 4 k-points) to 5.7 min (156 atoms, 2 k-points) on 16 vCPUs (Intel Xeon), summing to 14 min.", "Together these used 30 vCPU-hours.", "These runs were for 4 cuts of its faces together."]}}